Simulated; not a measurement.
{"formula": "Ni3PdN", "space_group": "Pm-3m", "property": "magnetic ordering temperature, exchange couplings and magnons", "method": {"name": "r²SCAN linear response, with a classical Monte Carlo", "program": "The DFT code and UppASD 6.0.2"}, "notes": ["The spins are turned slightly, with all the electrons free to relax, and the energy is mapped on E = −Σ J e·e over pairs of unit vectors, so a positive J favours parallel spins.", "The Curie–Weiss temperature is much rougher than an ordering temperature, and can have the wrong sign where couplings compete.", "A coupling's neighbours are the number of such pairs that an atom of its first site has, on average.", "The remaining notes are on the crystal's structure and ground state.", "r²SCAN can give a metal moments that are too large, or that the real one lacks, and can choose the wrong order."], "caution": "Some of these results are doubtful; see the notes after them.", "structure": {"cell": {"a": 3.765}, "sites": [["Ni", "3c", 0, 0.5, 0.5], ["Pd", "1a", 0, 0, 0], ["N", "1b", 0.5, 0.5, 0.5]], "relaxed_in": "r²SCAN", "starting_structure": "a calculated one from the Alexandria database"}, "values": {"curie_temperature_K": 242, "mean_field_temperature_K": 282, "curie_weiss_temperature_K": 247, "model_keeps_the_order": true, "magnon_bandwidth_meV": 1060, "spin_wave_stiffness_meV_Å2": 650, "exchange_stiffness_pJ_per_m": 9.3, "mean_spins_with_what_they_induce_μB": {"Ni": 0.58, "Pd": 0.16}, "chief_couplings": [{"pair": "Ni–Ni", "distance_Å": 2.66, "neighbours": 8, "J_meV": 1.91}, {"pair": "Ni–Ni", "distance_Å": 3.77, "neighbours": 2, "J_meV": 4.72}, {"pair": "Ni–Ni", "distance_Å": 3.77, "neighbours": 4, "J_meV": 3.22}, {"pair": "Ni–Ni", "distance_Å": 5.33, "neighbours": 4, "J_meV": 2.77}, {"pair": "Ni–Ni", "distance_Å": 5.33, "neighbours": 8, "J_meV": 0.29}, {"pair": "Ni–Pd", "distance_Å": 2.66, "neighbours": 4, "J_meV": 5.6}, {"pair": "Ni–Pd", "distance_Å": 4.61, "neighbours": 8, "J_meV": -0.41}, {"pair": "Pd–Pd", "distance_Å": 3.77, "neighbours": 6, "J_meV": 1.42}, {"pair": "Pd–Pd", "distance_Å": 5.33, "neighbours": 12, "J_meV": 1.21}]}, "ground_state": {"method": "r²SCAN", "program": "dft", "energy_above_hull_meV_per_atom": 0, "magnetic_order": "ferromagnetic"}, "notes_on_the_results": {"notes": ["In this calculation it is a metal.", "All of one atom's couplings add up to: Ni +71.8, Pd +76.5 meV. The model fades them out between 12 and 24 Å, and each sum is of the faded ones, though the chief couplings are given whole.", "In the model this order is stable against every small turn, so no spiral, canting or other order lies lower.", "Moments this small change their size as they turn, which the model leaves out, so the temperatures may be wrong by a factor of two or more. Couplings that oppose this order cancel 33% of those that favour it. The Monte Carlo's figure is sensitive to errors in that share.", "The magnons are from linear spin-wave theory without anisotropy. The higher magnons would be broadened by the electrons' spin flips. The model holds these small moments at a fixed size, so its magnons may be far off.", "The response is on a k-mesh of 1,000 points, with a smearing of 0.1 eV.", "A metal's distant couplings converge slowly. In our test on 142 metals of up to 16 atoms, by the force theorem, a k-mesh 1.5 times as fine, with the couplings faded out by 36 Å, changed the mean-field temperature by a median 1%. It changed those stiffnesses and magnon speeds that we would give as values by a median 3%, and one in ten by over 14%, and it reversed the order's stability against small turns in 9 of the metals.", "The remaining notes are on the crystal's structure and ground state.", "The crystal's relaxation began in space group Imma with 10 atoms in the primitive cell, and ended within 0.03 Å of the higher symmetry of space group Pm-3m."]}, "run_times": {"this_property": ["r²SCAN single point (10 atoms, 5×5×5 k-mesh, spin-polarised, light settings): 11 s on 4 vCPUs (AMD EPYC).", "r²SCAN single point with exchange couplings (10 atoms, 10×10×10 k-mesh, spin-polarised): 11 min on 16 vCPUs (Intel Xeon).", "UppASD, classical Heisenberg Monte Carlo temperature scan with the model's ground state and spin waves (8 spins and 17,280 couplings per cell, supercells of some thousands of spins): 14 min on 4 vCPUs (AMD EPYC).", "Together these used 3.9 vCPU-hours."]}}